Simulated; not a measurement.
{"formula": "TaRh4Pt2", "space_group": "P1", "property": "plasma frequency and Fermi velocity", "method": {"name": "r²SCAN", "program": "The DFT code and BoltzTraP2 26.3.1", "known_error": "In our tests on 28 metals, its plasma frequencies missed the measured ones by 13% in the median and were mostly too high, most of all in the magnets Fe and FeSn, at 1.7 and 2.6 times the measured."}, "notes": ["BoltzTraP2 interpolated the bands from 12122 irreducible k-points. The sums over the Fermi surface are at 300 K, without spin–orbit coupling. The plasma frequency is Drude's, unscreened. All electrons are taken to have one mean free path λ, which isn't calculated. Correlations that make electrons heavier are left out."], "structure": {"cell": {"a": 5.481, "b": 6.134, "c": 7.273, "alpha": 65.07, "beta": 67.85, "gamma": 77.12}, "sites": [["Ta", "1a", 0, 0, 0], ["Ta", "1a", 0.3587, 0.7095, 0.4334], ["Rh", "1a", 0.066, 0.1408, 0.2931], ["Rh", "1a", 0.1357, 0.2909, 0.578], ["Rh", "1a", 0.2188, 0.4214, 0.8548], ["Rh", "1a", 0.4289, 0.866, 0.7102], ["Rh", "1a", 0.6424, 0.296, 0.5633], ["Rh", "1a", 0.7164, 0.4198, 0.8618], ["Rh", "1a", 0.7856, 0.5826, 0.1403], ["Rh", "1a", 0.8637, 0.7104, 0.423], ["Pt", "1a", 0.2882, 0.5737, 0.1363], ["Pt", "1a", 0.494, 0.005, 0.0047], ["Pt", "1a", 0.5733, 0.1337, 0.2926], ["Pt", "1a", 0.9291, 0.8452, 0.7162]], "relaxed_in": "r²SCAN", "starting_structure": "a calculated one from the Alexandria database"}, "values": {"plasma_frequency_eV": 3.23, "rms_fermi_velocity_1e5_m_per_s": 2.63, "resistivity_times_mean_free_path_1e-16_ohm_m2": 14.1, "lowest_plasma_frequency_eV": 2.34, "highest_plasma_frequency_eV": 4.35, "resistivity_times_mean_free_path_along_best_axis_1e-16_ohm_m2": 8.84, "resistivity_times_mean_free_path_along_worst_axis_1e-16_ohm_m2": 23.2}, "ground_state": {"method": "r²SCAN", "program": "dft", "energy_above_hull_meV_per_atom": 34, "magnetic_order": "none"}, "notes_on_the_results": {"notes": ["The plasma frequency is 4.35 eV at 2° from a, 2.63 at 16° from [1−1−1] and 2.34 at 16° from the normal to the ac plane, with a root mean square of 3.23. On their own k-mesh, these sums have 0.84 states per eV and atom at the Fermi level.", "The resistivity times λ is 8.84 × 10⁻¹⁶ Ω m² at 2° from a, 17.7 at 17° from [1−1−1] and 23.2 at 16° from the normal to the ac plane, with a harmonic mean of 14.1."]}, "run_times": {"this_property": ["r²SCAN single point with band energies, 29 runs (14 atoms, 245 k-points): from 32 s (bands at 211 k-points) to 2.6 min (bands at 808 k-points) on 16 vCPUs, summing to 51 min.", "BoltzTraP2, band interpolation and Boltzmann transport, 3 runs (14 atoms, 11 bands): from 4 s (211 irreducible k-points) to 8 s (1,497 irreducible k-points) on 4 vCPUs (Intel Xeon), summing to 16 s.", "BoltzTraP2, band interpolation and Boltzmann transport, 2 runs (14 atoms, 11 bands): 43 s (4,228 irreducible k-points) and 6.7 min (12,122 irreducible k-points) on 32 vCPUs (Intel Xeon).", "Together these used 18 vCPU-hours."]}}